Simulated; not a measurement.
{"series": "dissociative adsorption, as the face changes (reaction: SnCl₄(g) → SnCl₃* + Cl*; crystal: Si; cover of the other sites: H)", "what_changes": "the face", "about": "These values are gathered from the members' own records, and the series may have further members that aren't given here. A pair of members is compared in the methods that have both. The methods disagree on it if two put it in opposite orders, each by more than any stated margin, and it's otherwise too close to tell if one is within that margin. Signs are counted likewise. A percentage is null where the mean size is within the margin. Agreement between methods doesn't show that they're right.", "quantities": [{"quantity": "the largest rise on the whole way from the reactants to the products, any desorption included, in eV", "methods_and_checks": [{"for": ["(001)-2×1 with rebonded SB steps, at two neighbouring rebonded atoms at a step's foot (bare Si and bare Si)", "(001)-2×1 with unrebonded SB steps, at two neighbouring atoms of a step's edge (bare Si and bare Si)", "(111), at two neighbouring top atoms (bare Si and bare Si)"], "about": "Plane-wave PAW DFT on slabs in the DFT code, with no zero-point terms. A learned potential proposed the structures, r²SCAN+rVV10 converged them, and any other method is a single point on those. This sort of step missed our check against measurements. Against 3 measured activation energies of hydrides' and HCl's sticking on Si(001) and Ge(001), with zero-point terms added and the lowest of our mechanisms for each, r²SCAN+rVV10 was off by 0.33 eV on average (98% of their mean size), and too low in each. On the same structures the error was 0.26 eV (77%) in HSE06-D3(BJ), 0.21 eV (62%) in rev-vdW-DF2, 0.19 eV (57%) in RPBE. An apparent activation energy of sticking is only a rough measure of the saddle's energy from the gas. RPBE has no dispersion term, so can put a state that dispersion binds, as it does a large adsorbed molecule, far too high. The methods' agreement is therefore also counted without it."}, {"for": ["(001)-2×1, at the two atoms of one dimer (bare Si and bare Si)", "(110), at two bonded surface atoms (bare Si and bare Si)"], "about": "Plane-wave PAW DFT on slabs in the DFT code, with no zero-point terms. A learned potential proposed the structures, r²SCAN+rVV10 converged them, and any other method is a single point on those. This sort of step missed our check against measurements. Against 3 measured activation energies of hydrides' and HCl's sticking on Si(001) and Ge(001), with zero-point terms added and the lowest of our mechanisms for each, r²SCAN+rVV10 was off by 0.33 eV on average (98% of their mean size), and too low in each. On the same structures the error was 0.26 eV (77%) in HSE06-D3(BJ), 0.21 eV (62%) in rev-vdW-DF2, 0.19 eV (57%) in RPBE. An apparent activation energy of sticking is only a rough measure of the saddle's energy from the gas. RPBE has no dispersion term, so can put a state that dispersion binds, as it does a large adsorbed molecule, far too high. The methods' agreement is therefore also counted without it. A value “on a cluster” is a hybrid's on the slab, corrected to the named method on a cluster that is cut from it, and so isn't independent of that hybrid's."}], "members": [{"member": "(001)-2×1 with rebonded SB steps, at two neighbouring rebonded atoms at a step's foot (bare Si and bare Si)", "note": "No saddle was found.", "r²SCAN+rVV10": 0.0}, {"member": "(001)-2×1 with unrebonded SB steps, at two neighbouring atoms of a step's edge (bare Si and bare Si)", "note": "No saddle was found, and the barrier is unknown."}, {"member": "(001)-2×1, at the two atoms of one dimer (bare Si and bare Si)", "note": "No saddle was found.", "r²SCAN+rVV10": 0.0}, {"member": "(110), at two bonded surface atoms (bare Si and bare Si)", "note": "No saddle was found.", "r²SCAN+rVV10": 0.0}, {"member": "(111), at two neighbouring top atoms (bare Si and bare Si)", "note": "No saddle was found.", "r²SCAN+rVV10": 0.0}]}, {"quantity": "the reaction energy, in eV", "methods_and_checks": [{"for": ["(001)-2×1 with rebonded SB steps, at two neighbouring rebonded atoms at a step's foot (bare Si and bare Si)", "(001)-2×1 with unrebonded SB steps, at two neighbouring atoms of a step's edge (bare Si and bare Si)", "(111), at two neighbouring top atoms (bare Si and bare Si)"], "about": "Plane-wave PAW DFT on slabs in the DFT code, with no zero-point terms. A learned potential proposed the structures, r²SCAN+rVV10 converged them, and any other method is a single point on those. This sort of step missed our check against measurements. Against 3 measured activation energies of hydrides' and HCl's sticking on Si(001) and Ge(001), with zero-point terms added and the lowest of our mechanisms for each, r²SCAN+rVV10 was off by 0.33 eV on average (98% of their mean size), and too low in each. On the same structures the error was 0.26 eV (77%) in HSE06-D3(BJ), 0.21 eV (62%) in rev-vdW-DF2, 0.19 eV (57%) in RPBE. An apparent activation energy of sticking is only a rough measure of the saddle's energy from the gas. RPBE has no dispersion term, so can put a state that dispersion binds, as it does a large adsorbed molecule, far too high. The methods' agreement is therefore also counted without it."}, {"for": ["(001)-2×1, at the two atoms of one dimer (bare Si and bare Si)", "(110), at two bonded surface atoms (bare Si and bare Si)"], "about": "Plane-wave PAW DFT on slabs in the DFT code, with no zero-point terms. A learned potential proposed the structures, r²SCAN+rVV10 converged them, and any other method is a single point on those. This sort of step missed our check against measurements. Against 3 measured activation energies of hydrides' and HCl's sticking on Si(001) and Ge(001), with zero-point terms added and the lowest of our mechanisms for each, r²SCAN+rVV10 was off by 0.33 eV on average (98% of their mean size), and too low in each. On the same structures the error was 0.26 eV (77%) in HSE06-D3(BJ), 0.21 eV (62%) in rev-vdW-DF2, 0.19 eV (57%) in RPBE. An apparent activation energy of sticking is only a rough measure of the saddle's energy from the gas. RPBE has no dispersion term, so can put a state that dispersion binds, as it does a large adsorbed molecule, far too high. The methods' agreement is therefore also counted without it. A value “on a cluster” is a hybrid's on the slab, corrected to the named method on a cluster that is cut from it, and so isn't independent of that hybrid's."}], "members": [{"member": "(001)-2×1 with rebonded SB steps, at two neighbouring rebonded atoms at a step's foot (bare Si and bare Si)", "r²SCAN+rVV10": -3.46, "HSE06-D3(BJ)": -3.74, "rev-vdW-DF2": -3.5, "RPBE": -2.56, "ωB97M-V": -3.88}, {"member": "(001)-2×1 with unrebonded SB steps, at two neighbouring atoms of a step's edge (bare Si and bare Si)", "note": "Its own record lists a doubt.", "r²SCAN+rVV10": -3.02, "HSE06-D3(BJ)": -3.33, "rev-vdW-DF2": -3.08, "RPBE": -1.8}, {"member": "(001)-2×1, at the two atoms of one dimer (bare Si and bare Si)", "r²SCAN+rVV10": -3.36, "HSE06-D3(BJ)": -3.63, "rev-vdW-DF2": -3.2, "RPBE": -2.22, "ωB97M-V on a cluster": -3.55}, {"member": "(110), at two bonded surface atoms (bare Si and bare Si)", "r²SCAN+rVV10": -3.17, "CCSD(T) on a cluster": -3.26, "HSE06-D3(BJ)": -3.38, "rev-vdW-DF2": -2.99, "RPBE": -1.89, "ωB97M-V on a cluster": -3.31}, {"member": "(111), at two neighbouring top atoms (bare Si and bare Si)", "r²SCAN+rVV10": -3.32, "HSE06-D3(BJ)": -3.63, "rev-vdW-DF2": -3.39, "RPBE": -2.37}], "agreement": {"margin": 0.03, "all methods but RPBE and ωB97M-V on a cluster and CCSD(T) on a cluster": {"on_each_member's_sign": {"agree": 5, "disagree": 0}, "on_each_pair's_order": {"agree": 8, "disagree": 2}}, "all methods": {"on_each_member's_sign": {"agree": 5, "disagree": 0}, "on_each_pair's_order": {"agree": 8, "disagree": 2}}, "HSE06-D3(BJ) against r²SCAN+rVV10": {"on_each_member's_sign": {"agree": 5, "disagree": 0}, "on_each_pair's_order": {"agree": 9, "disagree": 0, "too_close_to_tell": 1}, "mean_difference": -0.276, "mean_absolute_difference_as_percent_of_the_mean_size": 8.5, "mean_absolute_difference_in_changes_between_members_as_percent_of_their_mean_size": 22.4}, "rev-vdW-DF2 against r²SCAN+rVV10": {"on_each_member's_sign": {"agree": 5, "disagree": 0}, "on_each_pair's_order": {"agree": 8, "disagree": 2}, "mean_difference": 0.034, "mean_absolute_difference_as_percent_of_the_mean_size": 3.1, "mean_absolute_difference_in_changes_between_members_as_percent_of_their_mean_size": 67.3}, "RPBE against r²SCAN+rVV10": {"on_each_member's_sign": {"agree": 5, "disagree": 0}, "on_each_pair's_order": {"agree": 9, "disagree": 1}, "mean_difference": 1.1, "mean_absolute_difference_as_percent_of_the_mean_size": 33.6, "mean_absolute_difference_in_changes_between_members_as_percent_of_their_mean_size": 96.3}, "ωB97M-V on a cluster against r²SCAN+rVV10": {"on_each_member's_sign": {"agree": 2, "disagree": 0}, "on_each_pair's_order": {"agree": 1, "disagree": 0}, "mean_difference": -0.165, "mean_absolute_difference_as_percent_of_the_mean_size": 5.1, "mean_absolute_difference_in_changes_between_members_as_percent_of_their_mean_size": 26.3}}}]}